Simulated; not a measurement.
{"property": "capture of carriers at a defect's level", "host": "monoclinic HfO₂", "formula": "HfO2", "space_group": "P2_1/c", "defect": "Nb on a site of Hf next to an interstitial N", "symbol": "Nb_Hf–N_i", "level": "(-1/-2)", "method": "Every value is calculated by DFT, and not measured, in our plane-wave PAW DFT code. Each is under its method's name: the screened hybrid HSE06; DD-r²SCAN, which is r²SCAN with a share of 1/ε∞ = 0.22 of unscreened exact exchange; the middle-range hybrid HISS; or plain r²SCAN, whose gap is too narrow. The cell has 144 sites, on r²SCAN's lattice, with one mean-value k-point and smooth cutoffs centred on 510 eV (HSE06 and HISS) and 540 eV (DD-r²SCAN and r²SCAN). Each charge's start came from a search of many sites, shapes and spins in r²SCAN and HSE06, on an earlier build. HSE06 relaxed those starts. To find two states that a downhill path joins, one charge's structure is then given the other charge and relaxed. Each method relaxed both states at those spins, and followed each along the line through the minima, with closed shells kept unpolarised. Lower electronic states were searched for at both minima's structures, and not at the other points. The points take a looser SCF tolerance than the default, which moved a test's energy by under 0.2 meV. Where the carrier leaves its orbital on the defect, the difference of the two curves is extended as a straight line. Levels have Kumagai and Oba's correction (Phys. Rev. B 89, 195205), and count from that method's own band edges. The ions beyond the cell are added, as a second vibration that a point charge displaces, to the relaxation energies, Huang–Rhys factors, light, barriers and cross-sections. Cross-sections follow Alkauskas, Yan and Van de Walle (Phys. Rev. B 90, 075202), on each method's anharmonic curves. All take HSE06's electron–phonon coupling with the bands within 26 meV of the edge, uncorrected for the cell's charge, and a point charge's Sommerfeld factor at HSE06's harmonic mean mass. That analysis is by our own code. There is no spin–orbit coupling, dispersion term, vibrational entropy or narrowing of the gap by vibrations.", "lab_check": {"result": "This kind missed most of the marks that were set before it was compared with measurements. Only its levels passed. The figures are HSE06's, mostly for Si, Ge and GaN, and no gate oxide or silicon nitride was checked.", "levels": "Passed in HSE06 and DD-r²SCAN, and missed in the other two. 55 of 57 were found, and missed by 0.13 eV on average (10% of the gap), and by up to 0.67. DD-r²SCAN's missed by 0.13, HISS's by 0.18 and r²SCAN's by 0.28. Differences within a host missed by 0.14 eV, which is 90% of their mean size, though those over 0.2 eV had the right sign in 93% of pairs. The only three in oxides (Ga₂O₃ and ZnO) were all about 0.4 eV too shallow (34 to 71% of their depth). HSE06's gaps of GaN and AlN are 8% too narrow, and the other hybrids' 5 to 16% too wide. Oxides' gaps may be further off.", "relaxation_energies": "Missed. 20 were too large by 0.17 eV on average (53% of the measured mean), as an offset and not a factor, and the other hybrids' were larger still. In GaN about 0.07 eV of that comes from how the measured ones are defined. Changes within a host were good to 28%, and those over 0.1 eV had the right sign in 96% of pairs. Ten phonon energies were 37% too low, largely as they leave out the ions beyond the cell.", "light": "Missed. All 16 energies were too low, by 0.45 eV on average (17%; DD-r²SCAN's missed by 12% and HISS's by 11%) and by up to 1.3 in ZnO, though changes over 0.2 eV within a host all had the right sign. Ten widths in GaN were within 11% on average, but their order was unreliable.", "cross_sections": "Missed badly. 30 of 44 got a value. The 16 that release under three times their relaxation energy were off by a median factor of 10, and by up to 10⁵. The other 14 were off by a median factor of about 6,000, and by up to 10¹⁰ or more, nearly all too low, as were all 7 at attractive centres.", "barriers": "Missed. The cross-sections' own had a value for only 11, which missed by 0.02 eV on average, or as much as their size. Of the 16 classical barriers on the curves, 8 were under 0.1 eV, and the rest were 0.12 to 2.3 eV. So a high barrier or a small cross-section here doesn't show that the real capture is slow."}, "known_error": "A random sample, of 69 levels of 25 defects, was repeated in HSE06 in a cell about twice as large, at one k-point. In gaps over 2 eV the levels moved by 0.3% of the gap on average, the relaxation energies by 1.5% of their mean and the barriers by 5% of theirs. In narrower gaps those were 1.3%, 7% and 27%, the last mostly in a few cases. Cross-sections typically moved under twofold, but at worst by over 10⁵ (in Ge). By the later, fuller set of those repeats, about one in nine distances between the minima, and one in seven Huang–Rhys factors, moved by 10% or more. Searching 26 crossings in all coordinates changed their barriers by about 20% of their mean, and lowered 5 by over 0.1 eV. In a small cell, VASP's HSE06 repeated 172 sums of the two relaxation energies to 0.3% of their mean in the wider gaps, and to 0.5% in the narrower. In one more it ended in another electronic state, and was 55% higher. A barrier that rests on an extended curve is rough. Searching 61 defects again, with three times the random moves, found a lower state at 7 of their 183 stable charges (4%).", "definitions": "Q is the mass-weighted distance along the straight line from the higher charge's minimum (x = 0) to the lower's (x = 1). A charge's relaxation energy is its energy at the other's structure above its own minimum. Its phonon energy is from the cell's curvature along Q about that minimum, and its Huang–Rhys factor counts the phonons in its relaxation. A barrier on the curves is the least classical energy at which the two states meet, with the carrier at its band's edge. Tunnelling or a crossing off the line can make a real activation energy far lower, and a repulsive centre's field adds to it. Marcus's is (released − λ)²/4λ, for the mean relaxation energy λ, where the two are within twofold. A capture is inverted if it releases more than the final charge's relaxation energy. Light's energies are vertical ones, between the level and that band's edge. They're given where they lie in the gap and both charges keep the carrier on the defect, and don't show that it glows. A width is at half height, for a Gaussian. It takes one vibration along the line for all those in the cell, and so is narrower than they would give wherever soft and stiff ones both take part. A cross-section is for direct capture by many phonons alone, into one final structure, and is the coefficient over √(3kT/m), with the density-of-states mass. It leaves out capture through excited or hydrogen-like states, other vibrations, Auger capture and light, so a real one can be far larger. The carrier is taken to be in its band, though many oxides trap holes by themselves. A host's atom between the sites, with an empty site beside it, has sometimes just swung aside by about 1 Å, with its bonds whole. A small v is a vacancy.", "notes_with_values_in_HSE06_unless_they_name_another_method": ["In this host HSE06 traps a hole with no defect, about 0.11 eV from its band's edge. So a defect binds one only by as much as its level is deeper than that.", "Some of these results are doubtful; see the notes after them."], "band_gap_eV": {"HSE06": 5.72, "DD-r²SCAN": 6.58, "HISS": 6.58, "r²SCAN": 4.59}, "level_above_valence_band_eV": {"HSE06": 2.57, "DD-r²SCAN": 3.06, "HISS": 3.15, "r²SCAN": 1.88}, "distance_between_the_minima_u½Å": {"HSE06": 3.98, "DD-r²SCAN": 3.81, "HISS": 4.34, "r²SCAN": 3.75}, "longest_move_of_an_atom_Å": {"HSE06": 0.36, "DD-r²SCAN": 0.29, "HISS": 0.32, "r²SCAN": 0.3}, "part_of_each_relaxation_energy_from_ions_beyond_the_cell_eV": 0.28, "states": [{"charge": -1, "net_spin_μB": 1, "structure_in_HSE06": "One N lies between the sites, with 1 Nb at 1.87 Å, 4 O at 2.08 to 2.66 Å and 3 Hf at 2.30 to 2.87 Å. One Nb lies 0.33 Å from a 7-fold site of Hf, with 1 N at 1.87 Å and 7 O at 2.03 to 2.52 Å. Those two atoms are 1.87 Å apart. Of the host's other atoms, these have drawn together: Hf–O from 3.73 to 2.78 Å.", "relaxation_energy_eV": {"HSE06": 1.48, "DD-r²SCAN": 1.56, "HISS": 1.68, "r²SCAN": 1.28}, "phonon_energy_meV": {"HSE06": 27, "DD-r²SCAN": 28, "HISS": 24, "r²SCAN": 27}, "Huang_Rhys_factor": {"HSE06": 48.0, "DD-r²SCAN": 49.0, "HISS": 61.0, "r²SCAN": 41.0}}, {"charge": -2, "net_spin_μB": 0, "structure_in_HSE06": "One N lies between the sites, with 1 Nb at 1.77 Å, 2 Hf at 2.19 to 2.26 Å and 6 O at 2.38 to 2.72 Å. One O lies between the sites, with 1 Nb at 2.10 Å, 3 Hf at 2.11 to 2.65 Å, 5 O at 2.37 to 2.66 Å and 1 N at 2.38 Å. One Nb lies 0.59 Å from a 7-fold site of Hf, with 1 N at 1.77 Å and 6 O at 2.04 to 2.63 Å. A 3-fold site of O is empty, 1.43 Å from the N, 1.01 Å from the O and 1.57 Å from the Nb.", "relaxation_energy_eV": {"HSE06": 1.89, "DD-r²SCAN": 1.89, "HISS": 2.08, "r²SCAN": 1.69}, "phonon_energy_meV": {"HSE06": 31, "DD-r²SCAN": 32, "HISS": 32, "r²SCAN": 30}, "Huang_Rhys_factor": {"HSE06": 55.0, "DD-r²SCAN": 54.0, "HISS": 60.0, "r²SCAN": 50.0}}], "electron_capture": {"reaction": "Nb_Hf–N_i(-1) + e⁻ → Nb_Hf–N_i(-2)", "centre": "repulsive", "energy_released_eV": {"HSE06": 3.15, "DD-r²SCAN": 3.52, "HISS": 3.42, "r²SCAN": 2.7}, "Marcus's_barrier_eV": {"HSE06": 0.32, "DD-r²SCAN": 0.47, "HISS": 0.32, "r²SCAN": 0.25}, "emitted_light_eV": {"HSE06": 1.27, "DD-r²SCAN": 1.63, "HISS": 1.34, "r²SCAN": 1.01}, "its_width_at_0_K_eV": {"HSE06": 0.61, "DD-r²SCAN": 0.63, "HISS": 0.62, "r²SCAN": 0.59}, "absorbed_light_that_frees_the_carrier_eV": {"HSE06": 4.63, "DD-r²SCAN": 5.08, "HISS": 5.1, "r²SCAN": 3.98}, "doubts_on_the_cross_section": "With the coupling at Nb_Hf–N_i(-1) instead, HSE06 gives 5.7e-21 cm².", "direct_multiphonon_cross_section_at_300_K_cm²": {"HSE06": 7e-20, "DD-r²SCAN": 1.7e-21, "r²SCAN": 4.7e-19}, "its_range_among_the_hybrids_in_decades": 1.6, "in_HSE06": {"coupling_eV_per_u½Å": 0.011, "coupling_taken_at": "Nb_Hf–N_i(-2)", "Sommerfeld_factor_at_300_K": 0.009, "coefficient_at_300_K_cm³_per_s": 6.5e-13, "cross_section_cm²": {"150 K": 2.2e-21, "450 K": 5.5e-19}, "its_activation_energy_near_300_K_eV": 0.14}}, "hole_capture": {"reaction": "Nb_Hf–N_i(-2) + h⁺ → Nb_Hf–N_i(-1)", "centre": "attractive", "energy_released_eV": {"HSE06": 2.57, "DD-r²SCAN": 3.06, "HISS": 3.15, "r²SCAN": 1.88}, "barrier_rests_on_an_extended_curve_in": "HSE06 and HISS", "barrier_on_the_curves_eV": {"DD-r²SCAN": "not found, as the level stops moving"}, "Marcus's_barrier_eV": {"HSE06": 0.12, "DD-r²SCAN": 0.26, "HISS": 0.22, "r²SCAN": 0.03}, "emitted_light_eV": {"HSE06": 1.09, "DD-r²SCAN": 1.5, "HISS": 1.48, "r²SCAN": 0.6}, "its_width_at_0_K_eV": {"HSE06": 0.46, "DD-r²SCAN": 0.5, "HISS": 0.53, "r²SCAN": 0.44}, "absorbed_light_that_frees_the_carrier_eV": {"HSE06": 4.45, "DD-r²SCAN": 4.95, "HISS": 5.24, "r²SCAN": 3.57}, "doubts_on_the_cross_section": "With the coupling at Nb_Hf–N_i(-2) instead, HSE06 gives 6.6e-19 cm². An attractive centre often captures much faster through its hydrogen-like states.", "direct_multiphonon_cross_section_at_300_K_cm²": {"HSE06": 8.2e-18, "r²SCAN": 4.2e-15}, "in_HSE06": {"coupling_eV_per_u½Å": 0.0087, "coupling_taken_at": "Nb_Hf–N_i(-1)", "Sommerfeld_factor_at_300_K": 30.0, "coefficient_at_300_K_cm³_per_s": 5.4e-11, "cross_section_cm²": {"150 K": 6.4e-18, "450 K": 1.7e-17}, "its_activation_energy_near_300_K_eV": 0.03}}, "agreement_between_methods": {"the_level_lies": {"in the gap's lower half": "HSE06, DD-r²SCAN, HISS and r²SCAN"}, "the_lower_barrier_on_the_curves_is": {"the electron's": "HSE06 and HISS", "neither, within 0.05 eV or both too high": "r²SCAN"}, "the_electron's_capture_is": {"inverted": "HSE06, DD-r²SCAN, HISS and r²SCAN"}, "the_hole's_capture_is": {"inverted": "HSE06, DD-r²SCAN, HISS and r²SCAN"}, "range_of_λ_among_the_hybrids_as_percent_of_its_mean": 11}, "atoms_in_HSE06": {"orbital_that_takes_the_carrier": "By Löwdin's projections at x = 0.5 and one k-point, which can make like atoms differ, it has 46% on N1 (mostly p), 21% on O3 (mostly p), 7% on O1 (mostly p) and 5% on Nb1 (mostly d), and 2% on the half of the atoms that is furthest from the defect.", "bonds_and_near_distances_that_change_most_Å_from_-1_to_-2": ["Hf3–N1 2.867 → 3.266", "Hf2–N1 2.616 → 2.262", "O7–Nb1 2.524 → 2.876", "N1–O3 2.08 → 2.38", "O6–Nb1 2.376 → 2.625", "Hf4–O3 2.781 → 2.650", "Hf1–N1 2.297 → 2.188"], "columns": "atom | place at x = 0, in Å from the defect's middle | move to x = 1, in Å | moments at x = 0 and 1, in μB | Bader charges likewise", "nearest_atoms": ["N1 | 0.87 -0.15 -0.29 | 0.01 -0.10 -0.35 | 0.59 0.00 | -1.09 -1.37", "Nb1 | -0.87 0.15 0.29 | 0.21 -0.09 -0.14 | -0.04 0.00 | 2.73 2.64", "O1 | -0.16 1.97 -0.26 | 0.01 0.03 -0.01 | 0.06 0.00 | -1.28 -1.31", "O2 | -0.41 0.87 2.14 | 0.05 0.02 -0.07 | 0.00 0.00 | -1.32 -1.34", "O3 | 0.15 -1.49 1.13 | 0.01 -0.03 0.12 | 0.25 0.00 | -1.18 -1.32", "O4 | -1.76 -1.24 -1.02 | 0.01 -0.02 -0.02 | 0.00 0.00 | -1.38 -1.39", "Hf1 | 1.65 -2.31 -0.12 | -0.06 0.05 0.00 | 0.04 0.00 | 2.74 2.72", "O5 | -2.27 1.26 -1.26 | 0.01 0.01 -0.02 | 0.00 0.00 | -1.39 -1.40", "O6 | -2.31 -1.25 1.56 | -0.07 -0.06 0.03 | 0.00 0.00 | -1.38 -1.38", "O7 | -2.77 1.42 1.38 | -0.07 0.03 0.04 | 0.00 0.00 | -1.40 -1.39", "O8 | 1.06 -1.88 -2.14 | 0.06 -0.11 -0.12 | 0.00 0.00 | -1.35 -1.34", "Hf2 | 2.09 -0.18 -2.61 | -0.05 0.00 0.02 | 0.03 0.00 | 2.76 2.74", "O9 | 2.83 1.35 -1.28 | 0.01 0.01 0.00 | 0.02 0.00 | -1.40 -1.40", "O10 | 2.38 1.42 1.36 | -0.02 -0.03 -0.02 | 0.00 0.00 | -1.41 -1.41", "Hf3 | 1.28 -0.22 2.54 | -0.02 -0.02 0.06 | 0.00 0.00 | 2.76 2.75", "Hf4 | -1.56 -2.70 2.96 | 0.04 0.04 -0.02 | 0.01 0.00 | 2.78 2.78"]}, "curves_in_HSE06": {"columns": "x | Q in u½Å | the cell's energy in eV above its own minimum, of Nb_Hf–N_i(-1) | of Nb_Hf–N_i(-2). Brackets mark a point that the curve leaves out, as one charge's electrons are changing their state there or before it, and a dash one that wasn't obtained.", "points": ["-1.43 | -5.71 | 2.341 | –", "-1.03 | -4.10 | 1.382 | (5.094)", "-0.67 | -2.65 | 0.594 | 3.915", "-0.32 | -1.29 | 0.142 | 2.666", "0.00 | 0.00 | 0.000 | 1.601", "0.25 | 0.99 | 0.084 | 0.932", "0.50 | 1.99 | 0.332 | 0.428", "0.75 | 2.98 | 0.725 | 0.111", "1.00 | 3.98 | 1.197 | 0.000", "1.28 | 5.11 | 1.736 | 0.155", "1.55 | 6.18 | (2.425) | 0.618", "1.82 | 7.23 | – | 1.421", "2.08 | 8.29 | – | 2.624"]}, "host_crystal": {"primitive_cell_Å": ["5.1136 0.0000 -0.0068", "0.0000 5.1816 0.0000", "-0.8647 0.0000 5.2237"], "supercell_matrix": [[-1, 2, -1], [1, 2, 1], [2, -1, -1]], "nearest_image_Å": 12.4, "means_over_directions_in_r²SCAN": {"optical_permittivity": 4.55, "static_permittivity": 17.6, "mean_longitudinal_optical_phonon_meV": 83}, "masses_of_one_band_and_valley_in_HSE06": {"electron": {"density_of_states": 1.6, "harmonic_mean": 1.3}, "hole": {"density_of_states": 3.1, "harmonic_mean": 2.7}}}, "notes_on_the_results": {"notes_with_values_in_HSE06_unless_they_name_another_method": ["This Nb_Hf–N_i(-1) lies 0.25 eV above the lowest that was found at that charge, and so is metastable. The level between the two charges' lowest states is at 2.81 eV from the valence band's edge.", "Nb_Hf–N_i(-1) is never the lowest charge (a negative U), by at least 0.62 eV: 0 and -2 are equal at 3.44 eV from the valence band's edge.", "The search for starts, in HSE06 or r²SCAN, met a state a little under its own lowest Nb_Hf–N_i(-2), at this charge or another, in which the host had rearranged further or another defect had formed. That state wasn't taken as a start.", "In DD-r²SCAN the level stops moving along the line before it reaches the valence band. An excited state, which an extended curve may follow, or other motions could still take it there, so this doesn't show that holes are captured slowly.", "In HISS an atom ended over 0.25 Å from its start, so the values are for another structure than HSE06's."]}, "run_times": ["HSE06 relaxation and search for lower electronic states in our DFT code, 4 runs (145 atoms): 32 to 63 s each on one H100.", "HSE06 in our DFT code: both charges' relaxations, the points of both curves, and the searches for lower electronic states (145 atoms): 294 s on one H100.", "HSE06 relaxation of the perfect supercell, and band edges in the primitive cell, in our DFT code (144 atoms): 19 s on one H200.", "HSE06 electron–phonon couplings with the band edges in our DFT code (145 atoms): 165 s on one H100.", "DD-r²SCAN in our DFT code: both charges' relaxations, the points of both curves, and the searches for lower electronic states (145 atoms): 324 s on one H100.", "DD-r²SCAN relaxation of the perfect supercell, and band edges in the primitive cell, in our DFT code (144 atoms): 17 s on one H200.", "HISS in our DFT code: both charges' relaxations, the points of both curves, and the searches for lower electronic states (145 atoms): 381 s on one H100.", "HISS relaxation of the perfect supercell, and band edges in the primitive cell, in our DFT code (144 atoms): 49 s on one H200.", "r²SCAN in our DFT code: both charges' relaxations, the points of both curves, and the searches for lower electronic states (145 atoms): 1,391 s on 32 vCPUs (AMD EPYC 9755).", "r²SCAN relaxation of the perfect supercell, and band edges in the primitive cell, in our DFT code (144 atoms): 20 s on 32 vCPUs (AMD EPYC)."]}